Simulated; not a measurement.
{"defect": "N in place of O", "place": "8.8 Å from the electrode's outer plane at interface 2, in the orthorhombic Hf₀.₅Zr₀.₅O₂", "stack": "orthorhombic Hf₀.₅Zr₀.₅O₂ between TiN(111) electrodes", "series": ["N in place of O, in a stack of orthorhombic Hf₀.₅Zr₀.₅O₂ between TiN(111) electrodes, by its depth", "Impurities in place of O in the middle of the oxide, in a stack of orthorhombic Hf₀.₅Zr₀.₅O₂ between TiN(111) electrodes, by the element", "N in place of O in the middle of the oxide, for orthorhombic Hf₀.₅Zr₀.₅O₂ between electrodes, by the electrode"], "model": "The clean cell has 356 atoms and an area of 160 Å², with sides of 15.2 and 10.5 Å. It repeats the electrode and the oxide with no vacuum, so it's a shorted capacitor with two interfaces, whose outer planes of metal are 17.9 Å apart. The electrode is 7 atomic planes of rock-salt TiN(111), ending in Ti. It's strained by +1.6% and +1.3% in the plane, to fit the oxide, which has r²SCAN's lattice. The oxide has its exact formula, with no further oxygen for the electrode. Its interior is polarised across the layers, from interface 2 towards interface 1, and its planes of Hf and Zr alternate. From interface 1 to 2, its planes of 12 cations have 12, 24, 24, 24, 24, 24 and 12 O atoms before, between and after them. The learned potential PET-MAD annealed its faces from 2200 K, with springs that kept the electrode whole and the layers from mixing. r²SCAN took the lowest of 3 such stacks, tried 28 local disturbances on it (none of the last round lowered it by over 0.06 eV), and relaxed its atoms and period. It is one model, and a real interface has many structures.", "method": "Plane-wave PAW DFT, with waves that fade out about a cutoff of 510 eV and end at 561, a shifted 2×2×1 k-mesh and 0.2 eV of Gaussian smearing, extrapolated to none. The meta-GGA r²SCAN and the screened hybrid HSE06 each relaxed all the atoms, and the meta-GGA LAK is a single point on r²SCAN's structures. Each functional's last run had a search for lower electronic states, and a free spin unless a note says otherwise. A hybrid gives the oxide the widest gap of these, and is the least suited to the metal. The learned potential PET-MAD relaxed 13 starts at this site. r²SCAN relaxed 2 of the resulting forms, and then the lowest with its ions moved as for a higher and a lower charge. HSE06 began from r²SCAN's lowest, from any near rival of another charge, and with those moves if a level lay near the Fermi level. Before r²SCAN's lowest form was chosen, another learned potential relaxed 64 distortions of the best so far, which gave no new form to try. The lattice is the clean stack's. Every formation energy includes r²SCAN's step to a 4×4×1 mesh, which is +0.01 eV. The oxide's band edges are its bulk's in the same functional, lined up by the potential at its inner atoms. The cell is neutral, so any charge on the defect comes from the electrodes, whose Fermi level sets it. Every value is for this cell's 6.3 × 10¹³ defects per cm², with no correction to a lone defect. Inside the oxide that density favours smaller charges, lowers a positive defect's levels and raises a negative one's. No value has vibrations or temperature.", "known_errors": "Against 10 measured barriers for electrons, in stacks with stoichiometric interfaces, HSE06 was 1.34 eV off on average (42% of their size), mostly too low. That failed our check, as it did no better between like cases than predicting no change. Against 8 measured barriers for electrons, in stacks with oxidised interfaces, HSE06 was 0.80 eV off on average (25% of their size), mostly too low. That failed our check, as it did no better between like cases than predicting no change. A defect's shift of the barrier had the measured sign in 9 of 9 cases in HSE06, as a median over sites, though 7 of those medians were under 0.1 eV. No formation energy or size of a shift was checked. Where this model's barriers differ from a real gate's, a defect inside the oxide can take another charge there, and its energy differs by about its charge times that. In r²SCAN, doubling the cell's area (at one k-point) lowered the formation energies of charged defects inside the oxide by 0.07 to 0.21 eV in HfO₂ (four cases, averaging 3.5% of their mean size) and by 0.4 to 0.5 eV in SiO₂ (three, 23%). It moved two in amorphous Al₂O₃ by −0.1 and +0.7 eV, the second of which had rebuilt the small cell's glass, and two at an interface by up to 0.06 eV. A harder search, from other random starts, agreed within 0.02 eV in 22 of 23 sampled cases, and lowered one O vacancy in a glass by 1.4 eV (23%). Both used only PET-MAD. Further starts from another learned potential lowered 5 of 50 cases by over 0.1 eV, by a median of 0.4 eV (19%) and up to 4.8, and the method says whether this case had those. No search annealed, so a lower form can still be missed, above all in a glass.", "notes": ["In LAK and r²SCAN the oxide's inner atoms hold a little charge at the Fermi level, in the tails of the electrode's states or in states of their own.", "With a free spin HSE06 makes a false magnet of this electrode (0.10 μB on its average atom), so its values here have no spin.", "In LAK and r²SCAN the spins of far atoms differ from the clean stack's, which adds noise to that energy."], "conventions": "A formation energy exchanges atoms with N₂ molecules and O₂ molecules. Edges and peaks count from the Fermi level, and the near atoms' places from the defect, with z rising through the oxide from interface 1 to 2. The barrier runs from the Fermi level to the oxide's conduction edge, and HSE06's is for its own relaxed stack. The bands' shift fades towards a far electrode because the two are shorted. A peak is one in the density of Kohn–Sham states on the oxide's atoms near the defect, between −5 and +2.8 eV, and isn't a charge transition level. An orbital of both spins that lay wholly on those atoms would count as two states. The defect's charge state counts from the clean site, and is inferred from the count of electrons, the spin and the electrode's gain of Bader electrons, where those agree. Other charge states are given if they were found within 0.7 eV in r²SCAN, or 0.35 in HSE06. The electrode's gain is a tenth to four fifths of the charge, since the oxide's polarisation offsets part of it, and its outer layer can take part.", "the_site_in_the_clean_stack_in_r²SCAN": [{"atom": "O256", "bonds_angstrom": ["Hf 2.04", "Zr 2.14", "Hf 2.15"], "bader_charge": -1.36}], "formation_energy_eV": {"HSE06": 2.67, "LAK": 2.85, "r²SCAN": 2.76}, "inferred_charge_state": {"HSE06": "not clear", "LAK": "not clear", "r²SCAN": "not clear"}, "electron_barrier_of_the_clean_interface_eV": {"HSE06": 0.74, "LAK": 0.54, "r²SCAN": 0.55}, "agreement_of_the_functionals": {"formation_energy": "the same sign in all, with a spread of 0.18 eV, or 7% of its mean size"}, "relaxed_structure": {"HSE06": {"bonds_angstrom": {"N357": {"Zr232": 2.04, "Hf268": 2.04, "Hf265": 2.11, "Zr229": 2.72}}, "largest_move_of_a_host_atom_angstrom": {"within 5 Å": 0.16, "beyond": 0.09}, "near_atoms_angstrom": {"N357": [0.0, 0.0, 0.0], "Zr232": [-1.09, -0.69, -1.58], "Hf268": [1.5, -1.02, 0.93], "Hf265": [-1.14, 1.52, 0.93], "O253": [0.49, 2.56, 0.21], "O241": [-2.55, 0.52, -0.34], "O245": [2.64, 0.54, -0.31], "Zr229": [1.42, 1.78, -1.48], "O219": [-0.08, 0.99, -2.59], "O255": [0.5, -2.78, 0.18], "O291": [-0.15, 1.04, 2.76], "O220": [0.5, -1.68, -2.46], "O246": [-2.13, -2.12, -0.34], "O292": [0.48, -1.58, 2.7], "O278": [-2.47, 0.27, 2.22], "O282": [2.53, 0.31, 2.26], "O248": [2.88, -2.11, -0.29]}}, "r²SCAN": {"bonds_angstrom": {"N357": {"Hf268": 2.03, "Zr232": 2.05, "Hf265": 2.11, "Zr229": 2.75}}, "largest_move_of_a_host_atom_angstrom": {"within 5 Å": 0.16, "beyond": 0.07}}}, "electrons": {"HSE06": {"oxide_edges_nearest_the_defect_in_the_clean_stack_eV": {"valence": -4.78, "conduction": 0.78}, "those_edges_as_the_layer_of_defects_shifts_them_eV": {"valence": -4.68, "conduction": 0.89}, "peaks_that_it_adds_in_that_gap": [{"eV": -4.52, "state": "filled", "states_on_the_near_atoms": 2.9, "mostly_on": ["N357"]}, {"eV": -3.83, "state": "filled", "states_on_the_near_atoms": 1.8, "mostly_on": ["N357"]}], "bader_electrons_gained_by_the_electrode": -0.08, "bader_charges": {"N357": -1.74, "Zr232": 2.67, "Hf268": 2.72, "Hf265": 2.73, "Zr229": 2.73}, "their_changes_from_the_clean_stack": {"Zr232": -0.08, "Hf268": -0.07, "Hf265": -0.05, "Zr229": -0.01}, "shift_of_the_oxide's_bands_eV_by_distance_from_that_interface": {"3 Å": 0.05, "6 Å": 0.08, "9 Å": 0.1, "12 Å": 0.08, "14 Å": 0.04}}, "LAK": {"oxide_edges_nearest_the_defect_in_the_clean_stack_eV": {"valence": -4.06, "conduction": 0.52}, "those_edges_as_the_layer_of_defects_shifts_them_eV": {"valence": -3.96, "conduction": 0.61}, "peaks_that_it_adds_in_that_gap": [{"eV": -3.24, "state": "filled", "states_on_the_near_atoms": 1.8, "mostly_on": ["N357"]}], "bader_electrons_gained_by_the_electrode": -0.02, "bader_charges": {"N357": -1.75, "Hf268": 2.72, "Zr232": 2.66, "Hf265": 2.74, "Zr229": 2.72}, "their_changes_from_the_clean_stack": {"Hf268": -0.06, "Zr232": -0.07, "Hf265": -0.05, "Zr229": -0.01}, "spin_on_the_near_atoms_muB": 0.0, "shift_of_the_oxide's_bands_eV_by_distance_from_that_interface": {"3 Å": 0.05, "6 Å": 0.07, "9 Å": 0.09, "12 Å": 0.08, "14 Å": 0.03}}, "r²SCAN": {"oxide_edges_nearest_the_defect_in_the_clean_stack_eV": {"valence": -3.93, "conduction": 0.52}, "those_edges_as_the_layer_of_defects_shifts_them_eV": {"valence": -3.84, "conduction": 0.61}, "peaks_that_it_adds_in_that_gap": [{"eV": -3.13, "state": "filled", "states_on_the_near_atoms": 1.8, "mostly_on": ["N357"]}], "bader_electrons_gained_by_the_electrode": 0.0, "bader_charges": {"N357": -1.7, "Hf268": 2.67, "Zr232": 2.62, "Hf265": 2.69, "Zr229": 2.68}, "their_changes_from_the_clean_stack": {"Hf268": -0.07, "Zr232": -0.07, "Hf265": -0.05, "Zr229": -0.01}, "spin_on_the_near_atoms_muB": 0.0, "shift_of_the_oxide's_bands_eV_by_distance_from_that_interface": {"3 Å": 0.05, "6 Å": 0.07, "9 Å": 0.09, "12 Å": 0.08, "14 Å": 0.03}}}, "run_times": ["search of the defect's forms with the learned potential PET-MAD (356 atoms): 211 s on 16 vCPUs (AMD EPYC).", "relaxation with r²SCAN (356 atoms): 15 s on one H200.", "single point with r²SCAN (356 atoms): 3,447 s on 32 vCPUs (AMD EPYC).", "relaxation with r²SCAN, 2 runs (356 atoms): 4,475 to 4,584 s each on 32 vCPUs (AMD EPYC 9755).", "relaxation with r²SCAN, 2 runs (356 atoms): 78 to 106 s each on one H100.", "relaxations with a learned potential, and not DFT (356 atoms): 18 s on one shared H100.", "single point with r²SCAN, 2 runs (356 atoms): 107 to 121 s each on one H100.", "single point with r²SCAN (356 atoms): 243 s on one H200.", "single point with HSE06, 2 runs (356 atoms): 126 to 2,699 s each on one H200.", "relaxation with HSE06, 2 runs (356 atoms): 60 to 89 s each on one H100.", "single point with HSE06, 2 runs (356 atoms): 135 to 142 s each on one H100.", "single point with LAK (356 atoms): 6,548 s on 32 vCPUs (AMD EPYC).", "single point with LAK (356 atoms): 164 s on one H100."]}